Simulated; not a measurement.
{"formula": "SrSmCuTe3", "space_group": "Cmcm", "property": "orbital make-up of the electronic states", "method": {"name": "r²SCAN+rVV10, with Löwdin's projections of the states", "program": "our DFT code", "known_error": "In our tests on 61 crystals, our DFT code and VASP agreed within 0.05 eV on a centre and 1 point on a share nine times in ten, but another choice of orbitals often changes a share by 10 to 60% of itself, and typically moves a centre by 0.1 eV, or by 0.3 for an early metal's d and 0.7 for a metal's p."}, "notes": ["Our DFT code projects the states on free atoms' orbitals, made orthogonal by Löwdin's method, and our own script averages over energy, so counts and shares are approximate.", "A shell's centre is the mean energy of the middle 80% of its filled states, over all its element's atoms, and its marks are the means around their 10% and 90% points. Its count includes its share of the bonds, so a formally empty shell has one too.", "Energies are from the valence-band top, and states are counted down to −12 eV, or −17 for Sm 5d, Te 5s and Te 5p. A shell may have gaps between its marks, so its centre is a mean and needn't be a level. Weight in a distant band can pull a mark far out, and the centre too.", "The shares of the highest filled and the lowest empty state are means over any states that are degenerate with them. Those within 0.3 eV can differ, since a flatter band nearby can outweigh that state.", "The rest of the states lies in shells that aren't named, such as most elements' outer s, or in no orbital, as between the atoms. Most metals' empty p shells aren't projected on, so their neighbours' counts and shares take in part of that weight.", "The empty d shell of Sr is projected on for the shares, and not for the counts.", "The d shells of Sr and Sm are wide enough to take in part of the neighbours' states, so their weight in the filled states can be too high.", "These states are calculated without spin–orbit coupling, which would split Te 5p.", "The remaining notes are on the crystal's structure and ground state.", "Sm is calculated as trivalent, with its 4f electrons held in the core, so their moment and levels are left out. Its PAW file is pslibrary's, regenerated with an added f projector that was set by agreement with VASP.", "Sm's empty 4f level may really lie below the conduction band, and narrow the gap.", "r²SCAN+rVV10 puts Cu's and Ag's filled d levels too high, so such a compound's gap is typically 0.6 to 1.1 eV too narrow, and can close.", "With spin–orbit coupling a gap in r²SCAN+rVV10 is usually too narrow, so it needn't be nearer the real one than the gap without.", "The ground state's values with spin–orbit coupling are our DFT code's without it, plus the changes that VASP finds in r²SCAN, since our DFT code can't add it with our PAW files that hold 4f electrons in the core."], "caution": "The crystal's structure or ground state is in some doubt; see the notes after the results.", "values": {"filled_shells": {"Sm 5d": {"electrons_per_atom": 2.0, "centre_eV": null, "lower_mark_eV": null, "upper_mark_eV": -1.1}, "Cu 3d": {"electrons_per_atom": 9.8, "centre_eV": -2.2, "lower_mark_eV": -3.2, "upper_mark_eV": -1.0}, "Te 5s": {"electrons_per_atom": 1.8, "centre_eV": -11.01, "lower_mark_eV": -11.5, "upper_mark_eV": -9.5}, "Te 5p": {"electrons_per_atom": 4.9, "centre_eV": -2.59, "lower_mark_eV": -4.2, "upper_mark_eV": -0.9}}, "shares_within_0.3_eV_of_the_valence_band_top_percent": {"Te 5p": 71, "Cu 3d": 22, "Sm 5d": 3, "Sr 4d": 2, "the rest": 2}, "shares_within_0.3_eV_of_the_conduction_band_bottom_percent": {"Sm 5d": 62, "Sr 4d": 21, "Te 5p": 8, "Cu 3d": 3, "the rest": 6}, "shares_of_the_highest_filled_state_percent": {"Te 5p": 77, "Cu 3d": 18, "Sr 4d": 2, "the rest": 3}, "shares_of_the_lowest_empty_state_percent": {"Sm 5d": 61, "Sr 4d": 22, "Te 5p": 6, "Cu 3d": 5, "the rest": 6}}, "structure": {"cell": {"a": 4.355, "b": 14.455, "c": 11.468}, "sites": [["Sr", "4c", 0, 0.2467, 0.25], ["Sm", "4a", 0, 0, 0], ["Cu", "4c", 0, 0.5292, 0.25], ["Te", "4c", 0, 0.9208, 0.25], ["Te", "8f", 0, 0.3572, 0.5699]], "relaxed_in": "r²SCAN+rVV10", "starting_structure": "a calculated one, made by putting other elements into a structure from the Materials Project or the Crystallography Open Database and relaxing it with the learned potential PET-OMat"}, "ground_state": {"method": "r²SCAN+rVV10", "program": "our DFT code", "energy_above_hull_meV_per_atom": 0, "magnetic_order_without_4f_moments": "none"}, "notes_on_the_results": {"notes": ["Part of Sm 5d lies far down, among the s bands, which pull its lower mark down to −9.1 eV, and can pull its centre too, which comes out at −3.08 eV, so neither is given as a value.", "The remaining notes are on the crystal's structure and ground state.", "The ground state's band edges weren't searched for again with spin–orbit coupling, so its gap with that may be too wide."]}, "run_times": {"this_property": ["Our DFT code, r²SCAN+rVV10 single point with density of states, 2 runs (12 atoms, 147 k-points, 845-point k-mesh for the density of states): 48 to 83 s each on 16 vCPUs (Intel Xeon).", "Of these, the runs added for the analysis of the shells (methods run: r²SCAN+rVV10) used 13 vCPU-minutes.", "Of these, the runs added for the analysis of the band edges (methods run: r²SCAN+rVV10) used 22 vCPU-minutes.", "A calculation may also rest on runs that weren't added for it."]}}